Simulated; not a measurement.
{"formula": "Na2CePa2Se6", "space_group": "C2/m", "property": "electric field gradients and quadrupole couplings", "method": {"name": "r²SCAN+rVV10", "program": "dft", "known_error": "In our tests on 74 crystals, none a known magnet or with a U, 83 quadrupole couplings lay typically 10% from the measured ones, but small ones can be far off, and in four salts with nearly degenerate d orbitals Fe's Mössbauer splittings were mostly 1.6 to 3 times too large."}, "notes": ["The gradients are for atoms at rest. Vzz is the tensor's principal value of largest size. A coupling is the size of eQVzz/h, for the isotope's tabulated quadrupole moment Q (Stone, IAEA, INDC(NDS)-0833, 2021). A site's number counts its element's sites in the structure's order.", "Spin–orbit coupling is left out, which can move the gradients at and beside Ce and Pa. In our tests it moved some heavy elements' by next to nothing, and Bi's in Bi₂Se₃ by over half.", "The gradients are those of the magnetic state, whose order, uneven filling of the orbitals or slight distortion can give a site a gradient or an asymmetry that the structure's symmetry forbids. Where it makes a site's atoms differ, the largest is given. An NQR line leaves out the hyperfine field of that order, which would split it.", "The remaining notes are on the crystal's structure and ground state.", "Few compounds of Pa have been made, so a missing competing phase is likelier than usual.", "r²SCAN leaves the 4f electron of trivalent Ce at the Fermi level, which can make an insulator a metal. A partly filled 4f shell has several states in r²SCAN, and a calculation can end in one that is up to 0.1 eV per atom above the lowest.", "A partly filled 5f shell has several states in r²SCAN, and a calculation can end in one that is up to 0.1 eV per atom above the lowest, with another gap and another ranking of the magnetic orders.", "r²SCAN puts the filled 5f levels of protactinium too high and the empty ones too low, which can close a gap, and then makes its magnetic order unreliable.", "r²SCAN+rVV10 can give a metal moments that are too large, or that the real one lacks, and can choose the wrong order."], "caution": "Some of these results are doubtful; see the notes after them.", "structure": {"cell": {"a": 7.324, "b": 12.691, "c": 7.233, "beta": 109.21}, "sites": [["Na", "4g", 0, 0.1658, 0], ["Ce", "2c", 0, 0, 0.5], ["Pa", "4h", 0, 0.3387, 0.5], ["Se", "4i", 0.2584, 0, 0.2569], ["Se", "8j", 0.2452, 0.174, 0.7331]], "relaxed_in": "r²SCAN+rVV10", "starting_structure": "a calculated one from the Alexandria database"}, "values": {"sites": {"Na": {"Vzz_1e21_V_per_m2": 0.11, "asymmetry": 0.89, "Vzz_axis": "towards a neighbouring Se", "isotope": "23Na", "quadrupole_coupling_size_MHz": 0.284, "highest_NQR_line_MHz": 0.16}, "Ce": {"Vzz_1e21_V_per_m2": null}, "Pa": {"Vzz_1e21_V_per_m2": null}, "Se1": {"Vzz_1e21_V_per_m2": null}, "Se2": {"Vzz_1e21_V_per_m2": -1.79, "asymmetry": 0.43}}}, "ground_state": {"method": "r²SCAN+rVV10", "program": "dft", "energy_above_hull_meV_per_atom": 73, "magnetic_order": "ferromagnetic", "kind_of_order_is_decided_in_this_method": false}, "notes_on_the_results": {"notes": ["In 10²¹ V/m², Vzz comes out as +4.65 (asymmetry 0.52) at Ce and +11.8 (asymmetry 0.13) at Pa. That isn't given as a value, since the f shell may be partly filled, and this calculation can't be relied on for which of its orbitals are filled.", "In 10²¹ V/m², Vzz comes out as +0.55 (asymmetry 0.48) at Se1. That isn't given as a value, since it changes much with the k-points.", "At Se2, a coarser mesh of k-points may change the gradient by up to a quarter, or by 0.04 × 10²¹ V/m² where it is small.", "Where the asymmetry is near 1, Vzz's sign and axis say little.", "The remaining notes are on the crystal's structure and ground state.", "The ground state's moments on protactinium are the spins alone, without the orbital moments that spin–orbit coupling brings. The real moments on protactinium, and their order, may be quite different, or they may vanish.", "The magnetic order is undecided, since the lowest states are too close to rank with confidence.", "Spin–orbit coupling takes the ground state's density of states at the Fermi level from 0.25 to 0.36 per eV per atom."]}, "run_times": {"this_property": ["r²SCAN+rVV10 single point with electric field gradients, with its SCF unconverged (11 atoms, 600 k-points, spin-polarised): 8.4 min on 16 vCPUs (AMD EPYC).", "r²SCAN+rVV10 single point with electric field gradients, 2 runs (11 atoms, spin-polarised): 8.2 min (288 k-points) and 14 min (600 k-points) on 16 vCPUs (Intel Xeon).", "Together these used 8.2 vCPU-hours."]}}